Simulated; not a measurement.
{"formula": "Bi10Te3", "space_group": "R-3m", "property": "phonon spectrum", "method": {"name": "harmonic phonons by finite displacements in r²SCAN+rVV10", "program": "The DFT code for the forces and phonopy 4.13 for the interpolation, with our own scripts for the force constants and sums", "known_error": "In our tests on crystals that r²SCAN makes metals without moments, the entropy at 298 K was typically 2% from the measured one and at worst 13% too low (13 crystals), the highest optical frequency at Γ, without any longitudinal shift, typically 4% and at worst 14% (14), and the zone's boundary wasn't tested."}, "notes": ["The force constants are from frozen waves at 4 distinct wavevectors, on a superlattice that is at least 8 Å across. One 10.5 Å across wasn't run, since it might have passed our limits on one calculation's memory, time or number of runs. The softest waves were calculated again with more k-points.", "The electrons are smeared by 0.15 eV, which weakens any anomaly that comes from the Fermi surface.", "The sums over the modes are given whether or not the crystal survives to each temperature, and leave out anharmonicity, thermal expansion and the electrons' part.", "The k-points can move a metal's low modes far: in our tests a denser mesh raised one by half in one metal, and made a large imaginary one real in another.", "An instability that the Fermi surface causes between the calculated wavevectors could be missed, as could a weak one to a uniform strain.", "The Debye temperature is that of a Debye spectrum with the same mean frequency, and can lie far from the usual one, which rests on the sound waves.", "The dispersion's lines are in the reciprocal axes of the conventional cell, and run from Γ up to the wave that doubles the primitive cell. A point with * is interpolated, which is least sure for the lowest branches, and can make a real mode imaginary. On a superlattice under 10 Å across, a low mode with * can be off by half or more, as one was in our test of HfVGe.", "Wavevectors q are in the reciprocal axes of the conventional cell.", "The vibrations are calculated without spin–orbit coupling, which can shift them with such heavy atoms."], "caution": "Some of these results are doubtful; see the notes after them.", "structure": {"cell": {"a": 4.479, "c": 79.281}, "sites": [["Bi", "6c", 0, 0, 0.0784], ["Bi", "6c", 0, 0, 0.151], ["Bi", "6c", 0, 0, 0.2344], ["Bi", "6c", 0, 0, 0.3083], ["Bi", "6c", 0, 0, 0.4638], ["Te", "3a", 0, 0, 0], ["Te", "6c", 0, 0, 0.3795]], "relaxed_in": "r²SCAN+rVV10", "starting_structure": "a calculated one, made by putting other elements into a structure from the Materials Project or the Crystallography Open Database and relaxing it with the learned potential PET-OMat"}, "values": {"has_imaginary_modes": false, "highest_frequency_cm-1": 135, "optical_frequencies_at_gamma_cm-1": [16, 16, 19, 19, 22, 24, 28, 28, 32, 32, 39, 39, 40, 46, 59, 76, 76, 93, 93, 100, 100, 100, 100, 106, 106, 110, 110, 110, 112, 112, 119, 121, 125, 125, 127, 135], "frequencies_at_zone_boundary_cm-1": {"q = (0, 0, 3/2)": [9, 9, 10, 10, 12, 12, 22, 22, 26, 26, 31, 33, 33, 37, 39, 39, 47, 59, 76, 76, 95, 95, 97, 97, 101, 101, 106, 106, 110, 110, 112, 112, 112, 119, 123, 125, 126, 129, 135], "q = (1/2, 0, 1/2)": [28, 30, 33, 35, 36, 37, 41, 41, 43, 45, 46, 49, 51, 52, 54, 56, 59, 72, 78, 80, 91, 95, 97, 98, 100, 101, 102, 105, 105, 105, 107, 107, 107, 112, 112, 116, 117, 117, 122], "q = (0, 1/2, 1)": [28, 31, 32, 33, 38, 38, 39, 41, 44, 44, 46, 50, 51, 52, 53, 56, 59, 72, 78, 80, 91, 95, 96, 98, 99, 102, 102, 102, 105, 106, 106, 107, 107, 111, 114, 114, 117, 117, 122]}, "dispersion_cm-1": {"(ζ, 0, 0)": {"ζ = 0": [0, 0, 0, 16, 16, 19, 19, 22, 25, 28, 28, 32, 32, 39, 39, 40, 46, 59, 77, 77, 93, 93, 100, 100, 100, 100, 106, 106, 110, 110, 110, 112, 112, 119, 121, 125, 125, 127, 135], "ζ = 3/4*": [23, 27, 29, 30, 31, 31, 32, 36, 37, 39, 40, 41, 41, 46, 48, 50, 53, 65, 82, 84, 93, 93, 99, 99, 101, 104, 104, 105, 106, 107, 107, 110, 111, 116, 117, 118, 118, 120, 120], "ζ = 3/2": [28, 31, 32, 33, 38, 38, 39, 41, 44, 44, 46, 50, 51, 52, 53, 56, 59, 72, 78, 80, 91, 95, 96, 98, 99, 102, 102, 102, 105, 106, 106, 107, 107, 111, 114, 114, 117, 117, 122]}, "(ζ, ζ, 0)": {"ζ = 0": [0, 0, 0, 16, 16, 19, 19, 22, 25, 28, 28, 32, 32, 39, 39, 40, 46, 59, 77, 77, 93, 93, 100, 100, 100, 100, 106, 106, 110, 110, 110, 112, 112, 119, 121, 125, 125, 127, 135], "ζ = 1/3*": [38, 38, 39, 40, 40, 41, 42, 42, 43, 43, 53, 53, 54, 54, 58, 58, 64, 76, 86, 87, 87, 96, 96, 98, 100, 104, 104, 105, 105, 106, 107, 107, 108, 108, 108, 108, 108, 109, 109], "ζ = 1/2": [28, 31, 32, 33, 38, 38, 39, 41, 44, 44, 46, 50, 51, 52, 53, 56, 59, 72, 78, 80, 91, 95, 96, 98, 99, 102, 102, 102, 105, 106, 106, 107, 107, 111, 114, 114, 117, 117, 122]}, "(0, 0, ζ)": {"ζ = 0": [0, 0, 0, 16, 16, 19, 19, 22, 25, 28, 28, 32, 32, 39, 39, 40, 46, 59, 77, 77, 93, 93, 100, 100, 100, 100, 106, 106, 110, 110, 110, 112, 112, 119, 121, 125, 125, 127, 135], "ζ = 3/4*": [5, 5, 6, 13, 13, 18, 20, 20, 27, 27, 28, 32, 32, 38, 39, 39, 47, 59, 77, 77, 94, 94, 98, 98, 101, 101, 106, 106, 110, 110, 111, 112, 112, 119, 122, 125, 126, 128, 135], "ζ = 3/2": [9, 9, 10, 10, 12, 12, 22, 22, 26, 26, 31, 33, 33, 37, 39, 39, 47, 59, 76, 76, 95, 95, 97, 97, 101, 101, 106, 106, 110, 110, 112, 112, 112, 119, 123, 125, 126, 129, 135]}}, "density_of_states": {"bin_width_cm-1": 10, "percent_of_modes": [0, 1, 4, 15, 15, 8, 1, 2, 5, 9, 23, 13, 2, 0]}, "mean_frequency_cm-1": 76, "mean_frequency_by_element_cm-1": {"Bi": 72, "Te": 87}, "debye_temperature_of_the_mean_frequency_K": 145, "widest_gap_cm-1": 0, "zero_point_energy_meV_per_atom": 14.1, "vibrational_free_energy_meV_per_atom": {"50 K": 11, "100 K": 1, "200 K": -37, "298 K": -86, "600 K": -283, "1000 K": -604}, "vibrational_entropy_J_per_K_mol_atoms": {"50 K": 13.3, "100 K": 27.2, "200 K": 43.4, "298 K": 53.2, "600 K": 70.5, "1000 K": 83.2}, "isochoric_heat_capacity_J_per_K_mol_atoms": {"50 K": 16.8, "100 K": 22.3, "200 K": 24.2, "298 K": 24.6, "600 K": 24.9, "1000 K": 24.9}, "isochoric_specific_heat_at_298_K_J_per_g_K": 0.129, "mean_on_site_force_constant_N_per_m": {"Bi": 79, "Te": 61}, "rms_displacement_along_one_axis_at_298_K_Å": {"Bi": 0.126, "Te": 0.109}, "rms_displacement_along_one_axis_at_0_K_Å": {"Bi": 0.039, "Te": 0.041}, "rms_displacement_by_axis_at_298_K_Å": {"Bi": {"c": 0.137, "perpendicular to c": 0.12}, "Te": {"c": 0.115, "perpendicular to c": 0.105}}}, "ground_state": {"method": "r²SCAN+rVV10", "program": "dft", "energy_above_hull_meV_per_atom": 6, "magnetic_order": "none"}, "notes_on_the_results": {"notes": ["The zone's boundary is listed only where a wave doubles the cell. The softest mode there has 72% of its kinetic energy on Bi and 28% on Te, and moves the atoms mostly perpendicular to c.", "The spectrum has no gap wider than 6 cm⁻¹.", "The displacements are rough, since they rest on long waves that slide layers, chains or molecules past one another.", "It's calculated as a metal, without LO–TO splitting, so if the real crystal has a gap, the top of each band of modes may be too low.", "The remaining notes are on the crystal's structure and ground state.", "The ground state's bands, in r²SCAN+rVV10, touch or overlap only slightly, and that functional can close a real gap."]}, "run_times": {"this_property": ["r²SCAN+rVV10 single point, 58 runs: from 20 s (13 atoms, 392 k-points) to 16 min (26 atoms, 400 k-points) on 16 vCPUs, summing to 5.7 h.", "phonopy, phonon spectrum and thermal properties from given force constants (13 atoms): 2 s on 4 vCPUs (AMD EPYC).", "phonopy, phonon density of states from given force constants (13 atoms): 1 s on 4 vCPUs (AMD EPYC).", "phonopy, phonon dispersion from given force constants (13 atoms): 1 s on 4 vCPUs (AMD EPYC).", "Together these used 91 vCPU-hours."]}}